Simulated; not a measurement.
{"formula": "Na3Cu2IrO6", "space_group": "C2/m", "property": "orbital make-up of the electronic states", "method": {"name": "r²SCAN+U (U = 3 eV on Cu), with Löwdin's projections of the states", "program": "our DFT code", "known_error": "In our tests on eleven compounds of Cr to Ni, VASP's U, which acts on other orbitals than our DFT code's, gave the d states 1 to 9 points more of the valence edge, in one made the lowest empty state another band's, and moved the d states' centre up by up to 0.4 eV and the anion's p down by up to 0.6 in the five where those were compared, while another choice of orbitals often changes a share by 10 to 60% of itself."}, "notes": ["Our DFT code projects the states on free atoms' orbitals, made orthogonal by Löwdin's method, and our own script averages over energy, so counts and shares are approximate.", "A shell's centre is the mean energy of the middle 80% of its filled states, over all its element's atoms, and its marks are the means around their 10% and 90% points. Its count includes its share of the bonds, so a formally empty shell has one too.", "What a shell has below the lowest energy that is counted, as in the 2s bands of N, O and F, is left out, so its count can be short.", "Energies are from the valence-band top, and states are counted down to −12 eV. A shell may have gaps between its marks, so its centre is a mean and needn't be a level. Weight in a distant band can pull a mark far out, and the centre too.", "The U lowers the filled states of the shell that it acts on and raises the empty ones, so these figures depend on its size.", "The shares of the highest filled and the lowest empty state are means over any states that are degenerate with them. Those within 0.3 eV can differ, since a flatter band nearby can outweigh that state.", "The rest of the states lies in shells that aren't named, such as most elements' outer s, or in no orbital, as between the atoms. Most metals' empty p shells aren't projected on, so their neighbours' counts and shares take in part of that weight.", "These states are calculated without spin–orbit coupling, which would split Ir 5d.", "The remaining notes are on the crystal's structure and ground state.", "The magnetic orders were compared without spin–orbit coupling, which is strong on Ir, and can change which is lowest.", "r²SCAN+U can choose the wrong magnetic order, or give one to a crystal that really has none.", "Where Cu is beyond divalent, the gap and the moments can be false: r²SCAN with a U gave both to LaCuO₃, whose films are paramagnetic metals (Wang et al., arXiv:2504.07369, 2025)."], "caution": "The crystal's structure or ground state is in some doubt; see the notes after the results.", "values": {"filled_shells": {"Cu 3d": {"electrons_per_atom": 9.2, "centre_eV": -4.0, "lower_mark_eV": -6.1, "upper_mark_eV": -2.0}, "Ir 5d": {"electrons_per_atom": 6.4, "centre_eV": -4.3, "lower_mark_eV": -6.9, "upper_mark_eV": -0.4}, "O 2p": {"electrons_per_atom": 5.1, "centre_eV": -3.64, "lower_mark_eV": -6.4, "upper_mark_eV": -1.2}}, "shares_within_0.3_eV_of_the_valence_band_top_percent": {"O 2p": 45, "Ir 5d": 43, "Cu 3d": 7, "the rest": 4}, "shares_within_0.3_eV_of_the_conduction_band_bottom_percent": {"Ir 5d": 53, "O 2p": 40, "Cu 3d": 2, "the rest": 5}, "shares_of_the_highest_filled_state_percent": {"O 2p": 48, "Ir 5d": 39, "Cu 3d": 9, "the rest": 3}, "shares_of_the_lowest_empty_state_percent": {"Ir 5d": 55, "O 2p": 36, "Cu 3d": 2, "the rest": 6}}, "structure": {"cell": {"a": 5.638, "b": 8.87, "c": 5.67, "beta": 112.95}, "sites": [["Na", "2a", 0, 0, 0], ["Na", "4g", 0, 0.3301, 0], ["Cu", "4h", 0, 0.1662, 0.5], ["Ir", "2d", 0, 0.5, 0.5], ["O", "4i", 0.2472, 0, 0.6771], ["O", "8j", 0.2066, 0.3368, 0.7183]], "relaxed_in": "r²SCAN+U (U = 3 eV on Cu)", "starting_structure": "a calculated one, made by putting other elements into a structure from the Materials Project or the Crystallography Open Database and relaxing it with the learned potential PET-OMat"}, "ground_state": {"method": "r²SCAN+U", "program": "our DFT code", "energy_above_hull_meV_per_atom": 29, "magnetic_order": "antiferromagnetic"}, "notes_on_the_results": {"notes": ["The remaining notes are on the crystal's structure and ground state.", "In its magnetic order, a distortion strains the crystal by up to 0.8% and shifts atoms by up to 0.06 Å, which is averaged out in the structure that is given.", "The electrons with a U may settle in several states, and this is the lowest that a search found in this cell.", "The crystal has moments on Ir, which has no U, and in our tests on such compounds the gap in r²SCAN+U was typically a third of HSE06's."]}, "run_times": {"this_property": ["Our DFT code, r²SCAN+U single point with density of states (24 atoms, 144 k-points, 847-point k-mesh for the density of states, spin-polarised): 5.8 min on 16 vCPUs (Intel Xeon)."]}}